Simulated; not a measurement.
{"material": "amorphous Ge₄₉Te₃₃Se₁₈", "nominal_atomic_percent": {"Ge": 49.0, "Se": 18.0, "Te": 33.0}, "how_its_cells_were_made": "A learned potential (a NEP) cooled 6 melts of about 100 atoms (starting temperature 1200 K) at 0.7 to 6.3 K/ps, under 0.3 GPa, and another, PET-MAD, annealed them. VASP, in r²SCAN+rVV10 without spin, then relaxed each glass's atoms and volume at 0 K. The melts were cooled under a load, which was chosen to bring six trial glasses near their measured densities. So fast a quench leaves more disorder than a real glass has, and the composition may really crystallise or unmix.", "remarks": ["Some of these results are doubtful; see the notes after them."], "cell": "Number 5 of 5. One cell's values scatter about the glass's.", "atoms_in_the_cell": {"Ge": 49, "Se": 18, "Te": 33}, "structure": {"method": "A learned potential's quench, last relaxed in r²SCAN+rVV10 by our DFT code.", "cubic_cell_side_angstrom": 14.146, "positions_angstrom": {"Ge": [[2.84, 2.05, 1.77], [1.27, 10.26, 13.06], [8.18, 9.24, 7.12], [10.2, 1.12, 4.56], [10.56, 7.44, 3.38], [4.91, 9.38, 11.93], [5.91, 4.02, 0.88], [2.81, 4.34, 5.77], [7.05, 0.02, 9.18], [10.17, 12.87, 3.71], [7.31, 12.43, 11.25], [3.13, 7.67, 8.71], [1.01, 12.01, 9.44], [0.67, 7.45, 7.89], [4.28, 8.59, 3.61], [8.76, 8.65, 10.72], [11.77, 3.16, 1.44], [13.5, 1.72, 7.21], [11.8, 2.89, 3.93], [9.34, 0.21, 0.28], [6.21, 5.2, 3.27], [3.82, 12.55, 0.67], [11.47, 12.18, 9.75], [2.07, 6.91, 0.23], [5.31, 11.13, 6.78], [10.26, 4.49, 14.0], [5.4, 4.45, 8.31], [6.45, 13.7, 4.77], [2.07, 3.98, 9.59], [10.83, 5.32, 10.55], [12.69, 8.58, 8.61], [4.82, 9.57, 9.36], [1.43, 12.65, 5.65], [7.06, 7.17, 1.64], [8.24, 4.23, 7.08], [9.14, 0.77, 7.7], [3.31, 1.07, 12.42], [13.69, 4.77, 12.42], [1.32, 4.11, 3.55], [4.42, 7.71, 13.74], [13.51, 10.04, 3.12], [8.46, 9.93, 3.32], [12.83, 8.48, 11.06], [13.75, 5.91, 4.17], [3.47, 11.28, 12.69], [8.6, 2.78, 10.87], [9.36, 5.9, 5.07], [3.31, 11.67, 3.18], [13.3, 11.51, 13.07]], "Se": [[8.46, 5.23, 11.12], [2.03, 0.09, 0.26], [12.8, 10.86, 8.03], [13.78, 12.32, 4.15], [6.29, 2.25, 9.92], [2.99, 13.88, 4.34], [1.05, 13.98, 7.68], [3.33, 2.91, 7.81], [6.36, 6.25, 13.5], [1.07, 8.7, 11.27], [12.54, 6.71, 2.24], [11.57, 10.46, 11.68], [5.43, 9.13, 1.41], [8.19, 2.04, 5.78], [11.6, 3.34, 12.13], [9.31, 8.36, 1.44], [5.57, 11.41, 4.16], [1.56, 9.24, 1.03]], "Te": [[3.58, 3.66, 13.79], [7.38, 9.97, 12.73], [5.07, 3.21, 4.88], [3.77, 5.75, 10.49], [2.62, 10.63, 6.75], [11.7, 6.95, 12.82], [5.75, 14.08, 13.8], [10.24, 3.17, 8.53], [4.18, 6.54, 6.54], [0.11, 3.71, 0.79], [0.62, 8.06, 5.32], [8.8, 11.02, 9.27], [0.96, 2.25, 11.09], [14.1, 5.04, 8.55], [5.17, 13.82, 7.29], [8.16, 2.69, 13.81], [8.22, 12.5, 1.84], [8.53, 12.37, 5.87], [8.75, 4.33, 2.99], [3.14, 6.25, 2.62], [5.5, 1.35, 2.11], [10.36, 7.52, 7.97], [9.65, 13.59, 11.92], [6.93, 7.83, 4.64], [10.96, 9.79, 4.55], [11.86, 4.84, 5.71], [11.51, 14.07, 6.65], [6.77, 7.7, 9.0], [11.99, 11.1, 1.09], [13.68, 13.51, 11.41], [14.09, 1.76, 4.49], [3.49, 12.93, 10.67], [11.82, 0.56, 1.08]]}}, "density": {"method": "The volume that VASP's r²SCAN+rVV10 gave after the learned potential's quench.", "known_error": "It was about 4% under the measured density in 32 chalcogenide glasses and films.", "g_per_cm3": 5.39}, "thermal_conductivity": {"method": "Calculated by the harmonic theory of Allen and Feldman, in r²SCAN+rVV10 without spin, by our plane-wave PAW DFT code. That relaxed the cell's atoms again at its volume, to 0.003 eV/Å, and found its force constants by perturbation theory, at 300 eV and Γ. They were interpolated to 4×4×4 wavevectors. The long-ranged forces of the Born charges are left out in this cell, where the filled and empty levels at that k-point, which may be a defect's, lie within 0.5 eV, and the levels there are smeared by 0.05 eV. A mode's diffusivity sums its couplings to the others by the heat flux, and we gave that sum's delta function a Gaussian's standard deviation of 0.35 meV, which is four spacings of the lower half of the modes. The modes have Bose–Einstein statistics, and the structure is frozen at every temperature. Anharmonicity, the long free paths of sound waves, any electrons' heat and a film's interfaces are left out.", "known_error": "It usually reads low, and it failed its check on changes. For about 35 chalcogenide glasses and films at room temperature, it gave a median of about 0.75 of the measured value, and 0.6 to 1.15 for eight in ten. Most bulk selenides read about 0.7, as did Ge₂Sb₂Te₅, the best-measured film, while one laboratory's films and two Te-rich glasses mostly read high. It followed the changes among bulk Ge–Ga–Se glasses, but among like tellurides it did worse than assuming none. Other temperatures are unchecked, and many such glasses soften or crystallise below 600 K.", "cautions": ["Some of these results are doubtful; see the notes after them."], "at_300_k_w_per_m_k": 0.196, "along_x_y_and_z_at_300_k_w_per_m_k": [0.2, 0.192, 0.197], "by_temperature_w_per_m_k": {"100 K": 0.18, "150 K": 0.189, "200 K": 0.193, "250 K": 0.195, "300 K": 0.196, "400 K": 0.197, "500 K": 0.198, "600 K": 0.198}, "notes_on_the_results": {"cautions": ["In this cell, some interpolated modes away from Γ are imaginary, and are left out."]}}, "notes_on_the_results": {"remarks": ["1 of the 6 melts showed Bragg peaks at first, and ended amorphous only when cooled again, faster.", "1 of the 6 melts ended with crystallites or stacked layers, and is left out."]}, "run_times": ["r²SCAN+rVV10 relaxation, perturbation theory and Allen–Feldman sums in our DFT code (100 atoms): 639 s on 16 vCPUs (AMD EPYC)."]}